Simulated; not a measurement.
{"film": "amorphous In–Ga–Zn oxide (In:Ga:Zn = 4:2:3)", "defect": "an oxygen vacancy", "method": "Plane-wave PAW DFT in VASP 6.6.1, with the potentials In_d, Ga_d_GW, Zn, O and H, at 450 eV, in a periodic amorphous cell of about 72 metal atoms, made self-consistent at the one k-point (¼, ¼, ¼). Each run begins with a rough one in PBEsol, which in a charged cell gives a BRMIX warning, as it starts from neutral atoms. Every run is a single point at a structure that r²SCAN relaxed in our DFT code, in a cell that a learned potential had quenched. A defect's structure is a minimum from a search about one site. It needn't be the lowest there, nor its charge the stable one. The cell has one defect for about 100 O, and a uniform background cancels any charge. Its O are matched to the perfect film's by the least movement, which also names any vacant site, and a distance from the defect is from the nearest of that site and its H. r²SCAN and LAK are meta-GGAs, and HSE06 is a screened hybrid. A shift is a core electron's binding energy, as XPS sees it, less its element's mean in the perfect cell. An initial-state shift has no hole, and is that of the depth of r²SCAN's 1s level, for the metals too. A shift with the hole comes from the cost in total energy of taking an electron from one atom's O 1s, In 3d, Ga 2p or Zn 2p shell and out of the cell, while the valence electrons relax, without spin, and the atoms and the other core electrons are held. That cost less the 1s level's depth is set against its mean over eight O, or two atoms of that metal, drawn at random from the perfect cell, and the difference is added to the initial-state shift. A defect's cell is aligned with the perfect one on the levels of the half of the atoms that lie furthest from the defect. The atoms described are any hydroxyl's O, the nearest metal to any H on metal and, where electrons are trapped, the nearby metal or pair of metals whose spheres gain most s electrons in r²SCAN. Beside an H, those must also match the metals that hold the electrons in our DFT code. If that leaves no O or no metal, the most changed one is added, which is that within 4 Å whose 1s level the defect moves most, up or down. In, Ga and Zn count as bonded to O within 2.65, 2.35 and 2.5 Å, and to H within 2.45, 2.2 and 2.25, and H to O within 1.3.", "film's_making": "The film is modelled by 6 cubic, periodic and stoichiometric cells of 168 atoms, with no surface and no hydrogen of their own. A learned potential cooled each from a melt, at 10 K/ps from 1,900 to 700 K, at no pressure. 2 more of this film's cells were dropped for beginning to crystallise. r²SCAN relaxed the cells to zero pressure, though a cube keeps a shear stress of about 1 GPa, and aged them: it put a vacancy (neutral, and +2) or a proton at each O, or a hydride beside each metal atom, relaxed, undid that and relaxed again, and kept any form that was over 0.04 eV lower with no O–O or metal–metal bond. A wider search can still find lower ones. A sputtered or ALD film isn't made so, and its structure may differ.", "known_errors": "An initial-state shift can have the wrong sign beside a defect: in our first 450 or so defects, r²SCAN's hole added 0.4 to 1.0 eV at a hydroxyl, and took 0.3 to 1.0 eV from a metal with trapped electrons, 0.2 ± 0.1 from a hydride's metal and 0.1 ± 0.2 from an O beside a vacancy. Beside a charged defect that was alone, with no free carriers, the shifts would be roughly 0.2 eV higher for each positive charge and lower for each negative one, which can be 100% of them, and that isn't added. The few drawn atoms leave the zero of the shifts with a hole unsure by about 0.04 eV, or 8% of a shift of 0.5 eV. In five defects' cells, a cutoff of 600 eV or four k-points moved r²SCAN's shifts by at most 0.01 eV, or 2% of their mean size. Between gases, such shifts were within about 5% of those of PySCF with all electrons, though each metal had only two or three gases. No larger cell was tried, and no second code has repeated a film.", "lab_check": "Against hydroxyls' measured O 1s shifts in eight crystalline hydroxides and oxyhydroxides, r²SCAN's were 14% (0.16 eV) off on average, mostly too small, which passes our bar of 25%. LAK's and HSE06's were 12% off. In amorphous InGaZnO₄, ZnGa₂O₄ and ZnAl₂O₄, seven separations of O 1s from a metal's line, less the same in that metal's own oxide, were 92% (0.23 eV) off in r²SCAN, which misses that bar, though the sources themselves scatter by 0.1 to 0.3 eV. The shifts of metal–metal bonds in GaSe and InSe had the right sign and were 33% too small, but are too few for a test. No shift at a vacancy or a hydride was checked.", "series": "XPS shifts: oxygen vacancies in amorphous In–Ga–Zn oxide (In:Ga:Zn = 4:2:3)", "cell": {"name": "cell 4, site 127", "atoms_with_no_defect": "In32 Ga16 Zn24 O96", "side_Å": 12.96, "film's_density_g/cm³": 6.04}, "charge": "0", "metals_about_the_vacant_site_in_the_perfect_film": "In3Zn", "atoms_within_4_Å_of_the_defect_or_described_below,_by_their_numbers_in_this_cell,_xyz_in_Å": "the vacant site: 0.00 0.00 0.00; In 4: 1.84 0.62 -0.03; In 20: -0.08 -0.77 2.05; Zn 66: -2.14 0.75 -0.04; In 15: 0.62 -1.90 -1.09; O 140: -2.05 -0.92 0.98; O 158: -0.13 -2.62 0.87; O 154: 1.28 1.59 -2.02; O 73: 2.06 -0.57 1.99; O 104: -1.82 1.60 -1.68; O 141: -0.10 1.37 2.66; O 112: 2.61 -1.44 -0.53; O 161: -0.13 -1.19 -2.96; Zn 52: -0.31 2.78 -1.64; Ga 32: 0.50 2.83 1.67; O 156: 2.11 2.33 1.07; Ga 44: -2.04 -2.74 0.32; O 117: -2.63 1.86 1.55; Zn 59: 0.68 0.51 -3.57; O 81: -0.39 3.66 0.25; O 76: -1.39 -3.12 -1.45; Ga 41: 3.19 -1.95 1.26", "about_this_form": ["In r²SCAN this form's highest filled level lies over the conduction edge or within 0.3 eV of it, so in a larger cell the band may take its electrons."], "atoms": [{"line": "O 1s of atom 140", "is": "the most changed O within 4 Å", "neighbours_(and_how_many_O_each_metal_has)": "Ga at 1.94 Å (5 O), Zn at 1.96 Å (4 O), In at 2.21 Å (6 O), In at 2.25 Å (5 O)", "from_the_defect_Å": 2.45, "in_the_perfect_film": "Ga at 1.89 Å (5 O), Zn at 2.08 Å (5 O), In at 2.10 Å (6 O), In at 2.26 Å (6 O)", "moved_from_there_Å": 0.26, "initial-state_shift_in_r²SCAN_eV": 0.08, "of_which_the_change_from_the_perfect_film_eV": 0.5, "shift_with_the_hole_eV": {"r²SCAN": -0.17, "LAK": -0.21, "HSE06": -0.23}}, {"line": "In 3d of atom 4", "is": "a metal with a share of the trapped electrons", "neighbours": "O at 2.05, 2.18, 2.25, 2.29 and 2.35 Å; nearest metal In at 2.99 Å", "from_the_defect_Å": 1.94, "in_the_perfect_film": "O at 2.03, 2.11, 2.13, 2.17, 2.30 and 2.33 Å; nearest metal Ga at 3.09 Å", "moved_from_there_Å": 0.18, "s_electrons_gained_in_r²SCAN": 0.09, "initial-state_shift_in_r²SCAN_eV": 0.09, "of_which_the_change_from_the_perfect_film_eV": 0.4, "shift_with_the_hole_eV": {"r²SCAN": -0.69, "LAK": -0.74, "HSE06": -0.84}}, {"line": "In 3d of atom 15", "is": "a metal with a share of the trapped electrons", "neighbours": "O at 2.11, 2.13, 2.14, 2.22 and 2.39 Å; nearest metal In at 2.99 Å", "from_the_defect_Å": 2.27, "in_the_perfect_film": "O at 2.11, 2.14, 2.16, 2.21, 2.21 and 2.34 Å; nearest metal Ga at 3.02 Å", "moved_from_there_Å": 0.1, "s_electrons_gained_in_r²SCAN": 0.06, "initial-state_shift_in_r²SCAN_eV": 0.36, "of_which_the_change_from_the_perfect_film_eV": 0.32, "shift_with_the_hole_eV": {"r²SCAN": -0.29, "LAK": -0.33, "HSE06": -0.39}}], "other_atoms_within_4_Å": {"columns": "the atom (and its neighbours), its distance from the defect in Å, its initial-state shift in r²SCAN, and the change in that from the perfect film, in eV", "rows": ["In 20 (5 O, was 6 O) 2.19 0.06 0.38", "Zn 66 (4 O, was 5 O) 2.27 -0.05 0.48", "O 158 (In2GaZn) 2.77 0.15 0.27", "O 154 (In2Zn2) 2.88 0.42 0.07", "O 73 (In2Ga2) 2.92 0.22 0.03", "O 104 (InZn2, was InZn3) 2.95 -0.45 0.08", "O 141 (In2Ga2) 3.00 -0.01 0.14", "O 112 (In3Ga) 3.03 0.04 -0.08", "O 161 (InGaZn) 3.19 0.19 0.08", "Zn 52 (4 O) 3.25 0.24 -0.04", "Ga 32 (4 O) 3.32 -0.01 -0.01", "O 156 (InGaZn) 3.32 -0.46 -0.11", "Ga 44 (5 O) 3.43 0.36 0.19", "O 117 (InZn2) 3.58 -0.50 0.09", "Zn 59 (4 O) 3.67 0.25 -0.04", "O 81 (InGaZn2) 3.69 0.89 0.00", "O 76 (In2Ga2) 3.71 0.81 -0.01", "Ga 41 (5 O) 3.95 -0.26 -0.06"]}, "initial-state_shifts_in_r²SCAN_of_the_cell's_95_O": {"mean_change_from_the_perfect_film_of_the_12_within_4_Å_eV": 0.09, "greatest_eV": {"here": 0.89, "at_the_same_sites_in_the_perfect_film": 0.89}, "number_over_+0.8_eV": {"here": 2, "at_the_same_sites_in_the_perfect_film": 2}}, "mean_seconds_for_one_hole_on_16_vCPUs,_with_the_last_two_starting_from_r²SCAN's_orbitals": {"the start in PBEsol": 282, "r²SCAN": 463, "LAK": 594, "HSE06": 2938}, "run_times": ["r²SCAN ground state, with core levels and field gradients, in VASP, 2 runs (167 to 168 atoms): 431 to 749 s each on 16 vCPUs (AMD EPYC).", "single points with a core hole in r²SCAN, then LAK, then HSE06, in VASP, 3 runs (167 atoms): 3,332 to 5,348 s each on 16 vCPUs (AMD EPYC, Intel Xeon).", "LAK ground state, with core levels and field gradients, in VASP (167 atoms): 671 s on 16 vCPUs (Intel Xeon).", "HSE06 ground state, with core levels and field gradients, in VASP (167 atoms): 2,683 s on 16 vCPUs (AMD EPYC)."]}